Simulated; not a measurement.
{"material": "amorphous SiO₂/largely crystalline HfO₂ with an oxide layer of 75% Ti and 25% V", "family": "dipole layers between amorphous silica and largely crystalline hafnia", "design": {"dopant": "V", "codopant": "Ti", "share": 75}, "added_cations_1e14_per_cm2": {"Ti": 5.44, "V": 1.81}, "method": "Learned potentials made this structure. NEP89 quenched the two films, and PET-MAD relaxed them, and then, with every mass set to 25 u, melted the middle of the stack at 5000 K, held it at 3200 K for 4.5 ps, cooled it to 1400 K in 9 ps and then to 100 K, and relaxed it. r²SCAN at 500 eV (PAW, Γ point, dipole correction) then relaxed it for up to 12 steps, towards 0.12 eV/Å. Atoms tagged 0 stayed where the potentials put them, and those tagged 2 moved as one body. The undoped stacks' and crystalline oxides' values were calculated beforehand in the DFT code, with the same PAW files. A threshold shift is the vacuum step of a blank, which is the same stack with a layer of HfO₂, less this stack's.", "check_against_measurements": "This method missed its check: for six elements, differences between mean shifts were 0.32 V off, where 0.25 was allowed and predicting no change gives 0.44. That supports a large change's direction, and not its size. The other quantities are unchecked. Measured with Ti alone, in other stacks: about +0.25 V for 1 nm of its oxide (Maeng et al., Applied Physics Letters 96, 082905, 2010). No measured shift was compared for V.", "limits": "There is no silicon channel, gate metal or fixed charge, and the layer was put at the interface by hand. The potentials have no explicit long-range electrostatics. PET-MAD's energies favour large dipoles more than r²SCAN's do, so it probably exaggerates differences between layers. The slab's free faces can set its gap. The melt's height is fixed by an assumed volume for each oxide, which the added thickness mostly repeats.", "note": "This is one small glass. Its step scatters from glass to glass by 0.6 to 1.2 V, depending on the layer, so only the mean of many is a prediction. A state's shares are as the DFT code divides it among the atoms, and another division would give other shares.", "zero_of_the_shifts": "The blank only adds HfO₂ to HfO₂, which should shift nothing, yet its vacuum step lies 0.26 ± 0.05 V from that of the stack with no layer, for an unknown cause. So the zero of these shifts is unsure by about that much, and those from the blank were mostly more negative than the measured ones. This layer's mean shift is negative from the blank and positive from the stack with no layer, so the calculation doesn't show which way it moves a threshold.", "threshold_shift_of_all_cells_V": {"mean": -0.18, "standard_error": 0.066, "cells": 126, "mean_from_the_stack_with_no_layer": 0.095}, "r2SCAN": {"vacuum_step_hafnia_less_silica_eV": -0.857, "slab_gap_eV": 2.424, "highest_filled_state_shares": {"O": 0.94, "Si": 0.0, "Hf": 0.06, "Ti": 0.0, "V": 0.0}, "lowest_empty_state_shares": {"O": 0.25, "Si": 0.0, "Hf": 0.01, "Ti": 0.12, "V": 0.61}, "threshold_shift_V": -0.234, "largest_force_left_eV_per_angstrom": 0.11, "dopants": {"Ti": {"effective_coordination_number": 4.19, "oxygen_bond_angstrom": 1.856, "share_of_its_oxygens_on_Si": 0.26, "share_of_its_oxygens_on_Hf": 0.61}, "V": {"effective_coordination_number": 3.95, "oxygen_bond_angstrom": 1.708, "share_of_its_oxygens_on_Si": 0.0, "share_of_its_oxygens_on_Hf": 0.75}}, "Si_O_Si_bridges": 45, "oxygens_on_one_Si": 6, "O_O_bonds": 0}, "structure_from_the_learned_potentials": {"cell_angstrom": [10.5, 10.5, 29.0], "elements": "O O O Si O O Si Si O O O O O O Si O O Si Si O O O Si O O Si Si Si Si O O O Si Si O O O O O O O O O Si O Si O O O O O O Si Si Si O Si O Si O Si O O Si O Si Si O O O O O O O Hf Hf O O O Hf O O O Hf O Hf Hf O O O O Hf O Hf O O Hf O Hf O Hf O O Hf O Hf O O O O O O Hf O O O O Hf Hf Hf O O O O O Hf O Hf O O O Hf Hf Hf O O Hf O Hf O O O O O O Ti O O O O Ti O O V O O O Ti Ti O Ti O O V O Ti O O O", "tags": "0101010001001100011110011111000000101000011100110011001110000000111100112121111221111222211111112111122221221222211122112221111212112112212211211111111111111111111111111", "positions_angstrom": [[1.491, 1.993, 8.647], [2.079, 4.298, 9.888], [9.067, 2.102, 5.141], [4.887, 8.247, 13.185], [9.126, 8.83, 7.299], [2.875, 5.898, 11.852], [10.117, 4.784, 8.023], [3.852, 3.66, 6.31], [1.049, 8.034, 7.366], [5.292, 8.452, 9.697], [8.272, 7.332, 5.298], [5.706, 0.946, 7.868], [7.647, 2.267, 9.399], [0.268, 10.175, 8.75], [5.2, 6.271, 6.925], [8.322, 10.027, 5.104], [3.523, 3.583, 7.87], [0.752, 0.922, 9.612], [1.993, 4.594, 11.47], [0.488, 4.752, 11.986], [9.35, 8.92, 12.231], [2.605, 4.09, 5.398], [10.39, 8.672, 8.301], [1.849, 0.369, 10.696], [9.035, 6.374, 11.637], [8.953, 2.95, 10.102], [5.82, 9.544, 10.724], [9.393, 4.895, 12.2], [1.323, 4.971, 5.772], [8.034, 4.657, 5.495], [4.728, 7.453, 5.919], [4.507, 6.543, 8.372], [7.152, 0.854, 8.619], [3.943, 8.838, 6.215], [2.726, 7.761, 9.981], [4.949, 4.838, 6.22], [9.738, 4.326, 9.521], [9.481, 3.463, 7.319], [6.614, 1.457, 5.422], [8.233, 0.871, 7.4], [0.058, 4.29, 5.033], [7.024, 10.289, 9.872], [2.032, 6.496, 15.429], [3.977, 7.912, 8.991], [1.112, 4.947, 7.4], [1.286, 8.006, 5.753], [10.036, 1.742, 10.308], [3.615, 2.179, 10.171], [4.82, 10.1, 5.788], [6.773, 6.34, 7.186], [8.564, 3.639, 11.535], [9.99, 7.893, 9.68], [9.26, 3.594, 5.702], [5.319, 1.043, 6.278], [2.692, 3.011, 9.111], [3.415, 8.412, 12.447], [3.287, 0.954, 11.2], [9.29, 6.03, 7.383], [9.034, 8.709, 5.674], [0.013, 8.662, 5.025], [8.076, 6.075, 6.302], [2.578, 8.879, 5.364], [1.52, 6.485, 5.276], [8.101, 0.973, 5.777], [6.061, 8.661, 12.098], [2.486, 7.44, 11.549], [9.913, 7.715, 11.311], [0.934, 7.594, 11.857], [3.565, 8.89, 7.794], [4.25, 2.17, 5.882], [4.639, 0.086, 11.081], [8.902, 7.775, 14.989], [6.92, 5.426, 23.269], [10.424, 8.426, 17.247], [4.208, 5.663, 23.369], [3.737, 9.697, 19.279], [0.027, 5.871, 17.622], [2.303, 9.0, 18.049], [2.963, 4.035, 14.722], [4.325, 1.76, 23.408], [8.232, 0.311, 23.411], [7.901, 2.238, 18.46], [10.238, 3.634, 19.172], [9.513, 8.804, 19.747], [5.642, 0.533, 19.979], [6.99, 7.353, 22.582], [1.426, 3.619, 21.799], [5.286, 7.376, 23.802], [0.006, 3.543, 23.388], [4.01, 7.219, 16.656], [2.742, 6.757, 20.525], [1.064, 3.899, 17.75], [7.929, 2.258, 15.1], [0.83, 10.184, 16.682], [8.362, 1.358, 21.042], [2.616, 3.332, 12.224], [9.582, 9.133, 23.204], [2.595, 3.715, 20.071], [3.77, 5.357, 19.75], [4.834, 6.776, 13.865], [9.698, 1.497, 19.394], [8.049, 8.111, 23.975], [8.335, 6.236, 21.438], [9.198, 5.163, 22.962], [5.715, 2.01, 21.975], [3.992, 2.194, 19.163], [2.739, 2.169, 22.326], [4.918, 5.45, 21.554], [0.264, 10.308, 20.005], [2.354, 5.075, 22.806], [3.003, 0.052, 23.568], [8.507, 9.066, 21.493], [6.41, 3.931, 21.82], [2.743, 0.895, 19.961], [3.28, 9.406, 21.259], [5.281, 3.638, 19.839], [10.281, 6.823, 23.448], [4.198, 8.99, 23.038], [4.254, 2.919, 16.06], [6.604, 0.633, 18.236], [4.655, 3.71, 23.883], [5.516, 0.07, 23.528], [8.043, 3.35, 22.867], [0.023, 3.68, 16.093], [0.109, 7.182, 20.141], [9.312, 5.584, 19.66], [2.272, 9.594, 15.345], [9.41, 1.855, 22.745], [6.818, 7.222, 16.53], [0.23, 0.405, 23.356], [4.342, 0.576, 17.861], [8.841, 6.913, 16.856], [6.852, 0.17, 21.902], [1.749, 7.145, 17.264], [2.46, 5.47, 18.093], [2.901, 7.403, 23.264], [1.712, 0.273, 21.835], [5.435, 5.947, 18.63], [1.318, 6.88, 22.057], [5.823, 8.824, 21.635], [0.338, 1.964, 21.215], [0.035, 5.075, 21.365], [0.86, 8.849, 22.171], [8.406, 10.284, 18.768], [8.415, 7.328, 18.771], [3.764, 5.887, 15.105], [3.026, 0.983, 12.866], [5.459, 8.738, 18.469], [2.719, 1.593, 15.33], [5.677, 2.611, 17.569], [9.055, 9.257, 14.031], [4.902, 9.399, 14.325], [0.418, 1.369, 17.692], [6.87, 0.913, 14.92], [7.555, 10.417, 13.739], [9.095, 4.71, 13.796], [5.2, 1.506, 14.792], [6.928, 3.852, 18.521], [3.485, 0.053, 14.509], [2.938, 2.967, 17.594], [2.123, 2.618, 13.812], [0.331, 2.422, 13.737], [6.906, 10.487, 16.306], [5.492, 7.289, 17.541], [8.065, 5.016, 17.704], [9.53, 3.202, 14.724], [10.118, 10.271, 15.091], [7.677, 4.236, 20.196], [4.918, 4.793, 16.004]]}, "structure_after_r2SCAN": {"cell_angstrom": [10.5, 10.5, 29.0], "elements": "O O O Si O O Si Si O O O O O O Si O O Si Si O O O Si O O Si Si Si Si O O O Si Si O O O O O O O O O Si O Si O O O O O O Si Si Si O Si O Si O Si O O Si O Si Si O O O O O O O Hf Hf O O O Hf O O O Hf O Hf Hf O O O O Hf O Hf O O Hf O Hf O Hf O O Hf O Hf O O O O O O Hf O O O O Hf Hf Hf O O O O O Hf O Hf O O O Hf Hf Hf O O Hf O Hf O O O O O O Ti O O O O Ti O O V O O O Ti Ti O Ti O O V O Ti O O O", "tags": "0101010001001100011110011111000000101000011100110011001110000000111100112121111221111222211111112111122221221222211122112221111212112112212211211111111111111111111111111", "positions_angstrom": [[1.491, 1.993, 8.647], [2.108, 4.323, 9.872], [9.067, 2.102, 5.141], [5.021, 8.365, 13.15], [9.126, 8.83, 7.299], [2.961, 5.981, 11.799], [10.117, 4.784, 8.023], [3.852, 3.66, 6.31], [1.049, 8.034, 7.366], [5.351, 8.454, 9.657], [8.272, 7.332, 5.298], [5.706, 0.946, 7.868], [7.668, 2.265, 9.426], [0.279, 10.169, 8.783], [5.2, 6.271, 6.925], [8.322, 10.027, 5.104], [3.523, 3.583, 7.87], [0.77, 0.925, 9.638], [2.084, 4.671, 11.443], [0.577, 4.814, 11.944], [9.452, 9.057, 12.124], [2.605, 4.09, 5.398], [10.39, 8.672, 8.301], [1.887, 0.408, 10.725], [9.12, 6.443, 11.667], [8.975, 2.962, 10.134], [5.874, 9.56, 10.672], [9.488, 4.955, 12.2], [1.323, 4.971, 5.772], [8.034, 4.657, 5.495], [4.728, 7.453, 5.919], [4.507, 6.543, 8.372], [7.152, 0.854, 8.619], [3.943, 8.838, 6.215], [2.772, 7.854, 9.994], [4.949, 4.838, 6.22], [9.752, 4.327, 9.518], [9.481, 3.463, 7.319], [6.614, 1.457, 5.422], [8.233, 0.871, 7.4], [0.058, 4.29, 5.033], [7.088, 10.274, 9.834], [2.268, 6.703, 15.391], [4.01, 7.928, 8.988], [1.112, 4.947, 7.4], [1.286, 8.006, 5.753], [10.061, 1.754, 10.339], [3.642, 2.204, 10.147], [4.82, 10.1, 5.788], [6.773, 6.34, 7.186], [8.642, 3.689, 11.567], [10.046, 7.863, 9.669], [9.26, 3.594, 5.702], [5.319, 1.043, 6.278], [2.69, 3.019, 9.107], [3.528, 8.481, 12.444], [3.347, 0.984, 11.181], [9.29, 6.03, 7.383], [9.034, 8.709, 5.674], [0.013, 8.662, 5.025], [8.076, 6.075, 6.302], [2.578, 8.879, 5.364], [1.52, 6.485, 5.276], [8.101, 0.973, 5.777], [6.178, 8.731, 12.042], [2.564, 7.528, 11.562], [9.995, 7.777, 11.309], [1.013, 7.679, 11.881], [3.565, 8.89, 7.794], [4.25, 2.17, 5.882], [4.684, 0.102, 10.998], [9.181, 7.99, 14.9], [7.218, 5.74, 23.202], [10.691, 8.688, 17.166], [4.506, 5.977, 23.302], [4.001, 9.987, 19.208], [0.336, 6.149, 17.593], [2.568, 9.311, 17.968], [3.224, 4.223, 14.683], [4.623, 2.074, 23.341], [8.53, 0.625, 23.344], [8.2, 2.542, 18.409], [10.552, 3.923, 19.112], [9.808, 9.112, 19.678], [5.94, 0.829, 19.908], [7.288, 7.667, 22.515], [1.724, 3.933, 21.732], [5.585, 7.69, 23.734], [0.304, 3.857, 23.321], [4.283, 7.488, 16.58], [3.058, 7.08, 20.442], [1.387, 4.233, 17.717], [8.221, 2.396, 15.153], [1.077, 10.432, 16.599], [8.657, 1.676, 20.975], [2.781, 3.457, 12.208], [9.881, 9.447, 23.137], [2.9, 4.03, 19.998], [4.082, 5.671, 19.69], [5.046, 6.904, 13.826], [10.0, 1.805, 19.328], [8.347, 8.425, 23.908], [8.633, 6.55, 21.37], [9.496, 5.476, 22.895], [6.014, 2.323, 21.908], [4.285, 2.491, 19.126], [3.037, 2.483, 22.259], [5.217, 5.764, 21.487], [0.557, 10.614, 19.944], [2.652, 5.389, 22.738], [3.301, 0.366, 23.501], [8.806, 9.38, 21.426], [6.708, 4.245, 21.753], [3.033, 1.2, 19.892], [3.569, 9.721, 21.193], [5.589, 3.939, 19.786], [10.58, 7.136, 23.381], [4.496, 9.304, 22.971], [4.538, 3.13, 16.024], [6.904, 0.945, 18.183], [4.954, 4.024, 23.816], [5.814, 0.384, 23.461], [8.341, 3.664, 22.8], [0.372, 3.964, 16.04], [0.413, 7.496, 20.083], [9.617, 5.884, 19.608], [2.509, 9.761, 15.271], [9.708, 2.169, 22.678], [7.107, 7.538, 16.465], [0.529, 0.719, 23.288], [4.623, 0.876, 17.805], [9.122, 7.153, 16.797], [7.15, 0.484, 21.835], [2.035, 7.438, 17.201], [2.786, 5.778, 18.028], [3.2, 7.717, 23.197], [2.01, 0.587, 21.768], [5.744, 6.224, 18.544], [1.616, 7.194, 21.99], [6.121, 9.138, 21.568], [0.639, 2.277, 21.148], [0.333, 5.384, 21.295], [1.158, 9.163, 22.104], [8.694, 10.583, 18.698], [8.73, 7.605, 18.698], [3.988, 6.066, 15.091], [3.191, 1.104, 12.844], [5.695, 8.994, 18.418], [2.988, 1.782, 15.318], [5.973, 2.891, 17.514], [9.301, 9.456, 13.944], [5.102, 9.555, 14.245], [0.647, 1.602, 17.593], [7.128, 1.09, 14.898], [7.766, 10.589, 13.696], [9.258, 4.816, 13.809], [5.478, 1.713, 14.731], [7.22, 4.147, 18.457], [3.726, 0.237, 14.487], [3.227, 3.243, 17.535], [2.343, 2.806, 13.828], [0.55, 2.586, 13.742], [7.126, 10.667, 16.285], [5.768, 7.571, 17.467], [8.353, 5.289, 17.602], [9.802, 3.378, 14.777], [10.378, 10.48, 14.982], [7.979, 4.56, 20.117], [5.168, 5.01, 15.989]]}, "run_times": ["melt and quench of 2 cells with the learned potential PET-MAD, 64 runs (169 atoms): 1,965 to 6,290 s each on 4 vCPUs (AMD EPYC, Intel Xeon).", "r²SCAN relaxation, 128 runs (169 atoms): 113 to 1,026 s each on 16 vCPUs (AMD EPYC, Intel Xeon).", "HSE06 single point, 4 runs (169 atoms): 698 to 1,092 s each on 16 vCPUs (AMD EPYC, Intel Xeon)."]}